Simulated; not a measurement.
{"formula": "RhGaAl", "space_group": "I4mm", "property": "Bader charges", "method": {"name": "r²SCAN, with Bader's analysis of the density", "program": "our DFT code", "known_error": "In our tests on over 100 crystals, our DFT code's and VASP's mean charges of an element differed by 0.01 e in the median, and by about 0.3 e at most, in perchlorates, where our DFT code's match a calculation with all the electrons."}, "notes": ["A Bader charge is not an oxidation state: in a salt it's usually smaller, and in an alloy it also counts how the atoms share the space.", "Our own script averages the atoms' charges, and gives any maximum of the density on a bond between two like atoms of a non-metal or metalloid to those atoms.", "Electrons between the atoms, as in an electride, count as an atom's unless the density has a maximum there."], "values": {"mean_charges_e": {"Rh": -1.76, "Ga": -0.08, "Al": 1.83}, "mean_basin_volumes_Å3": {"Rh": 21.2, "Ga": 14.4, "Al": 6.4}}, "structure": {"cell": {"a": 3.208, "c": 8.157}, "sites": [["Rh", "2a", 0, 0, 0], ["Ga", "2a", 0, 0, 0.3352], ["Al", "2a", 0, 0, 0.659]], "relaxed_in": "r²SCAN", "starting_structure": "a calculated one from the Alexandria database"}, "ground_state": {"method": "r²SCAN", "program": "our DFT code", "energy_above_hull_meV_per_atom": 87, "magnetic_order": "none"}, "run_times": {"this_property": ["Our DFT code, r²SCAN single point with Bader charges (3 atoms, 5,400 k-points): 11 s on 4 vCPUs (AMD EPYC)."]}}